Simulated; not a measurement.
{"formula": "Ca2RhPd", "space_group": "P4/mmm", "property": "optical response and colour of a metal", "method": {"name": "r²SCAN", "program": "dft", "known_error": "In our tests on 21 metals, its reflectance near 633 nm missed the measured one by 4 percentage points in the median, but by 19 to 28 in copper, TiN and AuAl₂, and in an earlier test by 38 in VN."}, "notes": ["The spectrum is that of independent particles, without local fields or spin–orbit coupling. The free electrons' damping isn't calculated, but taken as 0.1 eV. The transitions between bands are smeared by 0.1 eV, and their lifetimes, which would smooth peaks and dips, are left out.", "A reflectance is a flat surface's at normal incidence, and the colour is that of its mirror reflection in daylight. They and ε are means over polarisations. The film is free-standing and has that mean ε, and the sunlight is AM1.5G. The sphere is far smaller than the wavelength, and a value for a range is a mean over photon energy.", "The lowest plasmon is taken as the first energy at which ε₁ rises through zero with an ε₂ under 2, or under 5 if that zero is sharp. The strongest peak of energy loss can lie far higher. Over 8 eV ε₁ often grazes zero, so the plasmon can be many eV wide, and another zero could have counted. Its energy hasn't been tested against measurement."], "structure": {"cell": {"a": 4.845, "c": 3.474}, "sites": [["Ca", "2e", 0, 0.5, 0.5], ["Rh", "1a", 0, 0, 0], ["Pd", "1c", 0.5, 0.5, 0]], "relaxed_in": "r²SCAN", "starting_structure": "a calculated one from the Alexandria database"}, "values": {"unscreened_plasma_energy_of_free_electrons_eV": 5.37, "least_unscreened_plasma_energy_over_polarisations_eV": 4.85, "polarisation_of_plasmon_and_onset": "across c", "lowest_plasmon_eV": 10.18, "interband_onset_eV": null, "reflectance_percent": {"450 nm": 53, "550 nm": 61, "633 nm": 66, "650 nm": 66}, "permittivity_at_633_nm": {"ε1": -9.5, "ε2": 11}, "interband_ε2": {"0.5 eV": 38, "0.75 eV": 26, "1 eV": 26, "1.25 eV": 27, "1.5 eV": 18, "2 eV": 10, "3 eV": 4.9, "5 eV": 4.5}, "plasmonic_quality_−ε1/ε2_at_633_nm": 0.86, "colour_CIELAB": {"L*": 83, "a*": 2, "b*": 8, "C*": 8}, "sunlight_absorbed_by_an_opaque_piece_percent": 34, "daylight_through_a_10_nm_film_percent": 42, "width_of_hyperbolic_range_eV": 0.0, "absorption_of_a_small_sphere_in_water_um2_per_um3": {"400 to 700 nm": 36, "700 to 1350 nm": 5.2}, "mean_interband_ε2_from_800_to_2500_nm": 27}, "ground_state": {"method": "r²SCAN", "program": "dft", "energy_above_hull_meV_per_atom": 83, "magnetic_order": "none"}, "notes_on_the_results": {"notes": ["The free electrons' plasma energy is 5.37 eV (5.6 across c and 4.8 along c). The plasmon is given for light polarised across c, where the crystal conducts best. That polarisation's ε₁ first rises through zero at 3.79 eV, but with an ε₂ of 4.3 that is too damped to count as a plasmon. With such a loss a zero counts only if its width is under a fifth of its energy, and this one's width is more than that energy. The lowest zero that is sharp, or has little loss, is the plasmon at 10.18 eV.", "Up to 8 eV, the mean ε₂ of the transitions between bands has local peaks of 38 at 0.5 eV and 6.0 at 6.2 eV. For light polarised across c, the ε₂ of the transitions between bands is already over 1 at 0.3 eV, the lowest energy that is looked at, so no onset is given. A clear window, in which it stays under 1 just above the plasmon, is looked for only where the plasmon lies under 5 eV.", "Between 0.5 and 5 eV, a small sphere of it in water absorbs with its most prominent peak at 3.24 eV, where its cross-section for each volume is 63 μm² per μm³ and ε is −2.0 + 4.8i for the polarisation that absorbs most. The sphere's plasmon needs ε₁ near −3.5 and a small ε₂.", "From 6.15 eV to 6.30 eV, ε₁ is negative for one polarisation and positive for another, and that is the widest of several such stretches. But to count as hyperbolic it has to be larger in size than ε₂ in both, and no such range is 0.05 eV wide. Within that stretch it comes nearest at 6.18 eV, where ε is 0.22 + 5.5i across c and −0.34 + 7.2i along c."]}, "run_times": {"this_property": ["r²SCAN single point with independent-particle optics (4 atoms, 700 k-points, 175-point k-mesh for the optics, 73 bands, k·p interpolation between the k-points): 68 s on 4 vCPUs (Intel Xeon)."]}}